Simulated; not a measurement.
{"formula": "C6H16Cl2GeN8", "space_group": "C2/c", "property": "relaxed structure and formation energy", "method": {"name": "r²SCAN+rVV10", "program": "dft", "known_error": "On molecular and organic crystals with hydrogen in our tests, none with a Hubbard U, it put 14 formation energies 0.1 eV per atom below their measured enthalpies, and made volumes 5% too small, on average. Its competing phases and elements may have used any of our builds. Put on one zero, their energies agreed within 0.13 meV per atom in nine of ten, but about one magnetic run in fifty ended in another state."}, "notes": ["The hull is built from a list of measured and predicted phases of these elements, in the same method. Most of those were relaxed by a learned potential and then loosely by DFT, which in a few left the potential's cell as it was.", "The formation energy leaves out zero-point energy, which matters with so much hydrogen.", "The cohesive energy is relative to free atoms, and not to free molecules.", "An organic compound can lie far above the hull and still keep, since its bonds change only over high barriers.", "The groups are judged by their atoms' distances, and leave out bonds to metals.", "A label such as C1 counts that element's sites, in the structure's order.", "Our list of phases has no other structure of this formula, so none was compared.", "r²SCAN makes azides too stable beside N₂. In our tests without dispersion, 11 metal azides all came out below their measured formation enthalpies (Gray and Waddington, 1956, Proc. R. Soc. Lond. A 235, 106), by 0.5 to 1.1 eV for each N₃ group. So an azide can seem stable though the real one would release energy by giving off N₂.", "In a crystal of molecules, the gap in r²SCAN+rVV10 was typically 35 to 45% narrower than by G₀W₀ in our tests."], "values": {"formation_energy_eV_per_atom": -0.111, "energy_above_hull_meV_per_atom": 288, "cohesive_energy_eV_per_atom": 4.01, "band_gap_eV": 3.41, "gap_is_direct": false, "least_direct_gap_eV": 3.46, "density_g_per_cm3": 1.81, "volume_Å3_per_atom": 9.57, "magnetic_order": "none", "covalent_groups_of_non_metals_per_formula_unit": {"C6H16N2": 1, "N3": 2}, "dimensions_of_bonding": 0, "is_polar": false, "nearest_neighbours_Å": {"C–H": 1.08, "N–N": 1.14, "C–N": 1.49, "Ge–N": 1.96, "Ge–Cl": 2.29}, "neighbours": {"Ge": "4 N (2 at 1.96 and 2 at 2.15 Å) and 2 Cl at 2.29 Å [GeN₄Cl₂ octahedron, angles 84 to 94°; 2 more N at 2.72 Å]", "C1": "2 H at 1.09 Å (108° apart), 1 N at 1.49 Å and 1 C at 1.51 Å (N–C–C 110°)", "C2 and C3": "3 H at 1.08 to 1.09 Å and 1 N at 1.49 Å", "N1": "1 N at 1.21 Å and 1 Ge at 1.96 Å (N–N–Ge 116°)", "N2": "2 N at 1.14 and 1.21 Å (177° apart)", "N3": "1 N at 1.14 Å", "N4": "3 C at 1.49 Å and 1 Ge at 2.15 Å", "H1, H2, H3, H4, H5, H6, H7 and H8": "1 C at 1.08 to 1.09 Å", "Cl": "1 Ge at 2.29 Å"}, "lowest_mixture_of_other_formulas": [{"formula": "NH4Cl", "space_group": "P-43m", "share_of_atoms": 0.364, "formation_energy_eV_per_atom": -0.706, "structure_is_from": "the Materials Project"}, {"formula": "C3H6N6", "space_group": "P2_1/c", "share_of_atoms": 0.227, "formation_energy_eV_per_atom": -0.23}, {"formula": "NH3", "space_group": "P2_13", "share_of_atoms": 0.182, "formation_energy_eV_per_atom": -0.365, "structure_is_from": "the Materials Project"}, {"formula": "C", "share_of_atoms": 0.136}, {"formula": "Ge2N3H", "space_group": "Cmc2_1", "share_of_atoms": 0.091, "formation_energy_eV_per_atom": -0.26, "structure_is_from": "our own calculations"}], "energy_above_that_mixture_meV_per_atom": 288}, "structure": {"cell": {"a": 8.318, "b": 13.149, "c": 12.175, "beta": 108.37}, "sites": [["Ge", "4e", 0, 0.148, 0.25], ["C", "8f", 0.0616, 0.0662, 0.8105], ["C", "8f", 0.1896, 0.4851, 0.7195], ["C", "8f", 0.2492, 0.0413, 0.4567], ["N", "8f", 0.0791, 0.1402, 0.1143], ["N", "8f", 0.0862, 0.2199, 0.0668], ["N", "8f", 0.0956, 0.293, 0.0189], ["N", "8f", 0.1694, 0.0267, 0.33], ["H", "8f", -0.005, 0.0658, 0.8747], ["H", "8f", 0.1064, 0.454, 0.1728], ["H", "8f", 0.1212, 0.4133, 0.7086], ["H", "8f", 0.1421, 0.1337, 0.8251], ["H", "8f", 0.1509, 0.0507, 0.4968], ["H", "8f", 0.1757, 0.4737, 0.0088], ["H", "8f", 0.171, 0.3914, 0.5283], ["H", "8f", 0.2376, 0.504, 0.8106], ["Cl", "8f", 0.2039, 0.2667, 0.3326]], "relaxed_in": "r²SCAN+rVV10", "before_relaxation": {"source": "a measured one from the Crystallography Open Database", "space_group": "C2/c", "cell": {"a": 8.57, "b": 13.35, "c": 12.227, "beta": 108.63}, "sites": [["Ge", "4e", 0, 0.1511, 0.25], ["C", "8f", 0.0637, 0.0608, 0.8065], ["C", "8f", 0.1949, 0.4786, 0.7231], ["C", "8f", 0.2451, 0.0419, 0.4521], ["N", "8f", 0.0685, 0.1425, 0.1132], ["N", "8f", 0.0808, 0.2214, 0.0671], ["N", "8f", 0.0957, 0.2927, 0.0215], ["N", "8f", 0.1665, 0.0318, 0.3245], ["H", "8f", 0.0122, 0.0654, 0.8664], ["H", "8f", 0.1253, 0.467, 0.1851], ["H", "8f", 0.1323, 0.4177, 0.7104], ["H", "8f", 0.1338, 0.119, 0.8128], ["H", "8f", 0.1614, 0.0432, 0.4888], ["H", "8f", 0.183, 0.4859, 0.0193], ["H", "8f", 0.1925, 0.3971, 0.5312], ["H", "8f", 0.2377, 0.492, 0.8044], ["Cl", "8f", 0.1972, 0.2671, 0.3298]]}}, "measured": ["Measured at an unlisted temperature: a = 8.570 Å, b = 13.350 Å, c = 12.227 Å and β = 108.63° (Ejfler et al., New Journal of Chemistry, 2002; COD 7050798). The relaxed volume is 4.7% smaller. In the measured cell, the relaxed fractional coordinates put every atom but H within 0.11 Å of its measured place, and every H within 0.26 Å. A measured place of H is often rough, above all where it was found with X-rays, which hardly see H and put it too near the atom that it is bonded to."], "notes_on_the_results": {"notes": ["DFT reaches this structure both by itself and after a learned potential has taken the relaxation's first steps. No distortion of lower symmetry was looked for, except any that an order of spins or orbitals brings, so the crystal may be unstable against one.", "The strongest bonds, judged by their lengths, form separate GeC₆N₈H₁₆Cl₂ groups, and the shortest contact between those is H–H at 2.27 Å. Between atoms other than H it is N–N at 2.97 Å.", "The formation energy is relative to diamond Ge, graphite, N₂ molecules, H₂ molecules and Cl₂ molecules.", "No moments survive from a start with parallel spins.", "The band gap is indirect, from the zone-boundary point k = (0.5, 0.5, 0) to the zone-boundary point k = (0, 1, 0). The least direct gap lies at the zone-boundary point k = (0, 1, 0). Here k is in the reciprocal axes of the conventional cell."]}, "run_times": {"relaxation_and_ground_state": ["The learned potential PET-MAD, first guess at the structure, which DFT may not use (66 atoms): 36 s on 4 vCPUs (AMD EPYC).", "r²SCAN+rVV10 single point, 2 runs (66 atoms, spin-polarised): 17 s (18 k-points) and 19 s (12 k-points) on 16 vCPUs (Intel Xeon).", "r²SCAN+rVV10 relaxation, 4 runs (66 atoms): from 11 s (12 k-points, 7 steps) to 18 s (12 k-points, 9 steps) on 16 vCPUs, summing to 59 s.", "r²SCAN+rVV10 single point with band energies, 3 runs (66 atoms, 18 k-points): from 27 s (bands at 23 k-points) to 59 s (bands at 54 k-points) on 16 vCPUs, summing to 1.9 min.", "Together these used 58 vCPU-minutes."]}}